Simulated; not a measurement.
{"formula": "SrBiO3", "space_group": "P2_1/c", "property": "point defect", "of": {"defect": "interstitial H"}, "method": {"name": "DD-RSH-CAM supercell at one k-point, with the atoms held where r²SCAN left them after a search in PBEsol, and corrected for its size", "program": "VASP 6.6.1, with our DFT code for the band gap and the permittivities, and pydefect 0.10.1 for the correction", "known_error": "This sort of defect wasn't checked systematically, but donors' levels deeper than 0.1 eV were 0.4 eV from measured ones on average, and anion vacancies' 0.2 eV."}, "notes": ["Charges from +1 to −1 were calculated, in a supercell of 80 atoms whose images lie 11.9 Å apart. There, at one mean-value k-point, away from Γ, VASP relaxed twelve defect structures with PBEsol, and then, with r²SCAN, the best at each charge that the defect held. A relaxation stops, often at its first step in the second functional, once it is predicted to gain under 4 meV more in the first or 8 meV in the second, and that gain is counted. One that runs out of steps may have up to 50 meV left. The size correction (after Kumagai and Oba) uses a static permittivity of 26 to 37 by axis.", "Only its likeliest places were calculated, so a lower one may have been missed. Only the nearest neighbours are listed, so longer bonds may be left out.", "In our tests on nine oxides of Zn, Cd or main-group metals, DD-RSH-CAM's gap was always wider than the measured one, by 0.7 eV on average. So this gap may be too wide, and levels may lie nearer one edge or both than is given.", "The remaining notes are on the crystal's structure and ground state.", "With spin–orbit coupling a gap in r²SCAN is usually too narrow, so it needn't be nearer the real one than the gap without."], "caution": "Some of these results are doubtful; see the notes after them.", "values": {"host_band_gap_eV": 1.52, "stable_charges": null, "transition_levels": [{"charges": "+1/-1", "above_valence_band_eV": null, "below_conduction_band_eV": null}]}, "structure": {"cell": {"a": 5.947, "b": 6.128, "c": 10.363, "beta": 124.94}, "sites": [["Sr", "4e", 0.2366, 0.0502, 0.7507], ["Bi", "2a", 0, 0, 0], ["Bi", "2d", 0.5, 0, 0.5], ["O", "4e", 0.1298, 0.2154, 0.4413], ["O", "4e", 0.2345, 0.6932, 0.4476], ["O", "4e", 0.3419, 0.0417, 0.2376]], "relaxed_in": "r²SCAN", "starting_structure": "a measured one from the Crystallography Open Database"}, "ground_state": {"method": "r²SCAN", "program": "our DFT code", "energy_above_hull_meV_per_atom": 0, "magnetic_order": "none"}, "notes_on_the_results": {"notes": ["VASP then ran DD-RSH-CAM on two of the defect's structures and on the perfect cell, with the atoms held. Those are the states that were stable in r²SCAN or might become so, and the hybrid hasn't tested any other charge. The valence-band top is the perfect cell's highest level, moved by r²SCAN's step from its k-point to the true top, and the gap of 1.5 eV is DD-RSH-CAM's by our DFT code. These values leave out spin–orbit coupling, which narrows the ground state's gap by 0.10 eV. DD-RSH-CAM's share of exact exchange falls from 100% at short range to 14% at long range, which is the inverse of the crystal's electronic permittivity, and is half way between at 0.4 Å.", "As the Fermi level rises through the gap, the defect's charge seems to go from +1 to −1. (+1/−1) isn't settled: at a charge of 0, not every starting structure settled in the search for a distortion that traps its electron. Whatever that state's energy, the charges +1 and −1 cross 0.98 eV above the valence-band top and 0.54 eV below the conduction-band bottom, so the donor level is at least that deep. The charge of −1 may not be stable at all, since the state at a charge of 0 may lie lower.", "Counting from the valence-band top, the study from r²SCAN's energies, in HSE06's gap of 1.2 eV, has (+1/−1) unsettled at 0.86 eV.", "At a charge of +1, it has 1 O at 1.01 Å. At a charge of −1, it has 1 O at 1.01 Å, and one O atom has moved 0.8 Å towards it.", "Not every starting structure settled in the search for a distortion that traps an electron at a charge of +1, so a lower state at a charge of 0 may have been missed.", "The remaining notes are on the crystal's structure and ground state.", "Learned potentials relaxed some other structures of this formula and put them higher, and DFT didn't calculate them, so one may still be lower.", "At its size, the gap in r²SCAN is typically 20 to 40% too narrow, by our tests, and can be under half the real one."]}, "run_times": {"this_property": ["Our DFT code, r²SCAN DFPT permittivity and Born charges with their ground state (20 atoms, 72 k-points, further k-points of its own for the field's response): 1.9 min on 16 vCPUs (AMD EPYC).", "Our DFT code, RPA@r²SCAN dielectric matrix at one q-point with its ground state (20 atoms, 2 k-points, 1,292 empty bands, 150 eV screening cutoff): 31 s on 16 vCPUs (AMD EPYC).", "Our DFT code, DD-RSH-CAM single point (20 atoms, 60 k-points): 3.2 min on 16 vCPUs (AMD EPYC).", "Our DFT code, DD-RSH-CAM's screened stand-in single point with band energies (20 atoms, 60 k-points, bands at 6 k-points): 6.0 min on 16 vCPUs (AMD EPYC).", "Our DFT code, r²SCAN single point (20 atoms, 126 k-points): 7 s on 16 vCPUs (AMD EPYC).", "Our DFT code, HSE06 single point with band energies (20 atoms, 60 k-points, bands at 6 k-points): 3.0 min on 16 vCPUs (AMD EPYC).", "Our DFT code, r²SCAN single point with band energies (20 atoms, 75 k-points, bands at 4 k-points): 14 s on 4 vCPUs (AMD EPYC).", "Our DFT code, r²SCAN DFPT Γ-point phonons, permittivity and Born charges with their ground state (20 atoms, 72 k-points, further k-points of its own for the field's response): 92 s on 16 vCPUs (AMD EPYC).", "pydefect, finite-size charge corrections, 14 runs: 2 to 4 s each on 4 vCPUs (AMD EPYC), summing to 42 s.", "Its runs, timed or not, include those on the perfect crystal, and the semilocal search for the defect's structures."]}}